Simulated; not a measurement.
{"formula": "K3ScTe3", "space_group": "C2/m", "property": "effective masses", "method": {"name": "r²SCAN+rVV10 without spin–orbit coupling or phonons, as the bare bands' conductivity masses, averaged over each edge's carriers at 300 K", "program": "The DFT code and BoltzTraP2 26.3.1"}, "notes": ["A carrier's mass is the harmonic mean over directions.", "The distance to the next band is the least at one k-point, among the states within 0.1 eV of the edge.", "Spin–orbit coupling on its heavy atoms can change the masses markedly.", "Coordinates of k are in the reciprocal axes of the conventional cell.", "The remaining notes are on the crystal's structure and ground state.", "The gap in r²SCAN+rVV10 is typically 20 to 30% too narrow, by our tests."], "caution": "Some of these results are doubtful; see the notes after them.", "values": {"electron_mass_mₑ": 3.2, "electron_masses_by_direction_mₑ": {"at 7° from [10−1]": 1.7, "along [101]": 2.9, "along b": 44}, "electron_density_of_states_mass_mₑ": 3.7, "effective_density_of_conduction_states_at_300_K_per_cm3": 1.8e+20, "conduction_bottom_at": "zone-boundary point k = (0, 1, 0.5)", "distance_to_the_next_conduction_band_eV": 0.58, "hole_mass_mₑ": 2.8, "hole_masses_by_direction_mₑ": {"at 18° from the normal to the bc plane": 1.8, "along b": 2.3, "at 18° from c": 11}, "hole_density_of_states_mass_mₑ": 3.9, "effective_density_of_valence_states_at_300_K_per_cm3": 1.9e+20, "valence_top_at": "zone-boundary point k = (0, 1, 0.5)", "distance_to_the_next_valence_band_eV": 0.04}, "structure": {"cell": {"a": 9.55, "b": 14.431, "c": 8.451, "beta": 100.15}, "sites": [["K", "4g", 0, 0.1726, 0], ["K", "4h", 0, 0.2438, 0.5], ["K", "4i", 0.3963, 0, 0.1363], ["Sc", "4i", 0.1749, 0, 0.646], ["Te", "4i", 0.109, 0, 0.3074], ["Te", "8j", 0.1941, 0.3445, 0.2199]], "relaxed_in": "r²SCAN+rVV10", "starting_structure": "a calculated one from the Alexandria database"}, "ground_state": {"method": "r²SCAN+rVV10", "program": "dft", "energy_above_hull_meV_per_atom": 38, "magnetic_order": "none"}, "notes_on_the_results": {"on_the_method": {"known_error": "We have no test on bands as narrow as its electrons', whose masses depend strongly on the functional, and whose real carriers often hop as small polarons, while in our tests the holes' masses of nine semiconductors were 13% off HSE06's."}}, "run_times": {"this_property": ["r²SCAN+rVV10 single point with band energies, 5 runs (14 atoms, 16 k-points): from 9 s (bands at 33 k-points) to 50 s (bands at 320 k-points) on 16 vCPUs, summing to 2.3 min.", "BoltzTraP2, band interpolation and Boltzmann transport (14 atoms, 5 bands, 472 irreducible k-points): 5 s on 4 vCPUs (AMD EPYC).", "Together these used 37 vCPU-minutes."]}}